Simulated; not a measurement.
{"formula": "C14H17ClO3S", "space_group": "P2_1", "property": "band gap", "method": {"name": "HSE06, without phonons or spin–orbit coupling, but for the values that name the coupling", "program": "dft", "known_error": "In our tests on crystals of molecules or rare-gas atoms, HSE06's gap was 2 to 4.6 eV narrower than our G₀W₀'s and 3.8 narrower than one measured band gap, though 0.3 above one edge of absorption."}, "notes": ["HSE06's band edges were sought on its k-mesh, at points where the ground state's bands lie at or near their edges, and where its own levels pointed to a narrower gap. So a place that symmetry doesn't fix is usually taken from those bands, and is only rough.", "Coordinates of k are in the reciprocal axes of the conventional cell."], "structure": {"cell": {"a": 6.767, "b": 8.225, "c": 12.719, "beta": 98.34}, "sites": [["C", "2a", 0.0141, 0, 0.4111], ["C", "2a", 0.0292, 0.0223, 0.9209], ["C", "2a", 0.0247, 0.4247, 0.4962], ["C", "2a", 0.1406, 0.5675, 0.6591], ["C", "2a", 0.183, 0.9317, -0.0018], ["C", "2a", 0.2194, 0.4178, 0.4733], ["C", "2a", 0.2517, 0.0505, 0.0884], ["C", "2a", 0.3366, 0.5594, 0.6369], ["C", "2a", 0.3615, 0.8194, 0.2222], ["C", "2a", 0.375, 0.4856, 0.5429], ["C", "2a", 0.3885, 0.0931, 0.7219], ["C", "2a", 0.3941, 0.4483, 0.8704], ["C", "2a", 0.4122, 0.9817, 0.1738], ["C", "2a", 0.4897, 0.1963, 0.8117], ["H", "2a", 0.0958, 0.8717, 0.5585], ["H", "2a", 0.0989, 0.5529, 0.0402], ["H", "2a", 0.0953, 0.1298, 0.8904], ["H", "2a", 0.1104, 0.6279, 0.7307], ["H", "2a", 0.1102, 0.8262, 0.0287], ["H", "2a", 0.1651, 0.0094, 0.3927], ["H", "2a", 0.1225, 0.0861, 0.1255], ["H", "2a", 0.2072, 0.7833, 0.1961], ["H", "2a", 0.2505, 0.3588, 0.4013], ["H", "2a", 0.2853, 0.0068, 0.7495], ["H", "2a", 0.3091, 0.1698, 0.6593], ["H", "2a", 0.31, 0.1604, 0.0551], ["H", "2a", 0.3293, 0.7722, 0.924], ["H", "2a", 0.3817, 0.8263, 0.3087], ["H", "2a", 0.4448, 0.6208, 0.1216], ["H", "2a", 0.5033, 0.0241, 0.6892], ["H", "2a", 0.5264, 0.4816, 0.5244], ["O", "2a", 0.2927, 0.5458, 0.9105], ["O", "2a", 0.337, 0.295, 0.8535], ["O", "2a", 0.3512, 0.882, 0.9523], ["S", "2a", 0.4659, 0.1462, 0.2735], ["Cl", "2a", 0.0661, 0.402, 0.193]], "relaxed_in": "r²SCAN+rVV10", "starting_structure": "a measured one from the Crystallography Open Database"}, "values": {"band_gap_eV": 4.89, "gap_type": "indirect", "valence_top_at": "zone-boundary point k = (0.5, 0, 0)", "conduction_bottom_at": "Γ", "least_direct_gap_eV": 4.96, "least_direct_gap_at": "near k = (0.44, 0, 0.22)", "band_gap_with_spin_orbit_eV": 4.89}, "ground_state": {"method": "r²SCAN+rVV10", "program": "dft", "energy_above_hull_meV_per_atom": 167, "band_gap_eV": 3.88, "magnetic_order": "none"}, "notes_on_the_results": {"notes": ["Spin–orbit coupling doesn't change the gap in r²SCAN on this structure, and so is taken not to change HSE06's."]}, "run_times": {"this_property": ["HSE06 single point with band energies (72 atoms, 12 k-points, bands at 7 k-points): 35 s on 32 vCPUs (AMD EPYC).", "r²SCAN single point, 2 runs (72 atoms): 11 s (18 k-points) and 28 s (75 k-points) on 16 vCPUs (AMD EPYC).", "r²SCAN single point with band energies, 3 runs (72 atoms, 18 k-points): from 20 s (bands at 14 k-points) to 55 s (bands at 79 k-points) on 16 vCPUs (AMD EPYC), summing to 1.9 min.", "r²SCAN+SOC single point with band energies (72 atoms, 18 k-points, with a search for the band edges over many further k-points): 3.3 min on 16 vCPUs (Intel Xeon).", "Together these used 1.9 vCPU-hours.", "Of these, the runs added for a study of the band edges with spin–orbit coupling (methods run: r²SCAN, r²SCAN+SOC) used 93 vCPU-minutes.", "A calculation may also rest on runs that weren't added for it."]}}